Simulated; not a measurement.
{"formula": "GaSnSe", "space_group": "R-3m", "property": "optical response and colour of a metal", "method": {"name": "r²SCAN+rVV10", "program": "dft", "known_error": "In our tests on 21 metals, its reflectance near 633 nm missed the measured one by 4 percentage points in the median, but by 19 to 28 in copper, TiN and AuAl₂, and in an earlier test by 38 in VN."}, "notes": ["The spectrum is that of independent particles, without local fields or spin–orbit coupling. The free electrons' damping isn't calculated, but taken as 0.1 eV. The transitions between bands are smeared by 0.1 eV, and their lifetimes, which would smooth peaks and dips, are left out.", "A reflectance is a flat surface's at normal incidence, and the colour is that of its mirror reflection in daylight. They and ε are means over polarisations. The film is free-standing and has that mean ε, and the sunlight is AM1.5G. The sphere is far smaller than the wavelength, and a value for a range is a mean over photon energy. The dip is the lowest clear local minimum from 390 to 750 nm, and its place is only rough.", "Local fields would change ε most for light polarised perpendicular to its layers.", "The lowest plasmon is taken as the first energy at which ε₁ rises through zero with an ε₂ under 2, or under 5 if that zero is sharp. The strongest peak of energy loss can lie far higher. Over 8 eV ε₁ often grazes zero, so the plasmon can be many eV wide, and another zero could have counted. Its energy hasn't been tested against measurement."], "caution": "The crystal's structure or ground state is in some doubt; see the notes after the results.", "structure": {"cell": {"a": 4.086, "c": 35.032}, "sites": [["Ga", "6c", 0, 0, 0.2603], ["Sn", "6c", 0, 0, 0.1856], ["Se", "6c", 0, 0, 0.3787]], "relaxed_in": "r²SCAN+rVV10", "starting_structure": "a guess, made by putting other elements into a structure that a learned potential had relaxed, and scaling its cell"}, "values": {"unscreened_plasma_energy_of_free_electrons_eV": 2.2, "least_unscreened_plasma_energy_over_polarisations_eV": 1.21, "polarisation_of_plasmon_and_onset": "across c", "lowest_plasmon_eV": 14.71, "interband_onset_eV": null, "reflectance_percent": {"450 nm": 30, "550 nm": 34, "633 nm": 32, "650 nm": 30}, "permittivity_at_633_nm": {"ε1": 11, "ε2": 5.0}, "dip_in_reflectance": {"wavelength_nm": 460, "reflectance_percent": 30}, "interband_ε2": {"0.5 eV": 8.9, "0.75 eV": 8.7, "1 eV": 4.5, "1.25 eV": 2.3, "1.5 eV": 2.6, "2 eV": 5.4, "3 eV": 4.4, "5 eV": 13}, "colour_CIELAB": {"L*": 64, "a*": -2, "b*": 3, "C*": 4}, "sunlight_absorbed_by_an_opaque_piece_percent": 68, "daylight_through_a_10_nm_film_percent": 48, "width_of_hyperbolic_range_eV": 0.19, "absorption_of_a_small_sphere_in_water_um2_per_um3": {"400 to 700 nm": 6.7, "700 to 1350 nm": 6.4}, "mean_interband_ε2_from_800_to_2500_nm": 5.3}, "ground_state": {"method": "r²SCAN+rVV10", "program": "dft", "energy_above_hull_meV_per_atom": 189, "magnetic_order": "none"}, "notes_on_the_results": {"notes": ["The free electrons' plasma energy is 2.20 eV (2.6 across c and 1.2 along c). The plasmon is given for light polarised across c, where the crystal conducts best. That polarisation's ε₁ first rises through zero at 1.11 eV, but with an ε₂ of 3.1 that is too damped to count as a plasmon. With such a loss a zero counts only if its width is under a fifth of its energy, and this one's width is 0.29 eV, which depends on the assumed damping. The lowest zero that is sharp, or has little loss, is the plasmon at 14.71 eV.", "Up to 8 eV, the mean ε₂ of the transitions between bands has local peaks of 7.3 at 2.3 eV, 16 at 3.6 eV and 17 at 4.2 eV. For light polarised across c, the ε₂ of the transitions between bands is already over 1 at 0.3 eV, the lowest energy that is looked at, so no onset is given. A clear window, in which it stays under 1 just above the plasmon, is looked for only where the plasmon lies under 5 eV.", "At 633 nm, by axis, ε is 9.5 + 2.0i across c and 15 + 11i along c. Depending on the polarisation, it reflects 27% across c and 41% along c, a contrast of 14 points.", "Between 0.5 and 5 eV, a small sphere of it in water absorbs with its most prominent peak at 1.04 eV, where its cross-section for each volume is 15 μm² per μm³ and ε is −1.6 + 4.4i for the polarisation that absorbs most. By 5 eV that cross-section has risen further, to 42. The sphere's plasmon needs ε₁ near −3.5 and a small ε₂.", "From 0.36 eV to 0.55 eV the crystal is hyperbolic: ε₁ is negative for one polarisation and positive for another, and in both larger in size than ε₂. The loss matters least at 0.39 eV, where ε is −35 + 20i across c and 7.1 + 3.7i along c. Its lower end is set by the positive ε₁, and just beyond it ε is 4.1 + 4.7i along c. Its upper end is set by the negative ε₁, and just beyond it ε is −14 + 15i across c.", "The remaining notes are on the crystal's structure and ground state.", "The crystal's relaxation moved far from the starting structure."]}, "run_times": {"this_property": ["r²SCAN+rVV10 single point with independent-particle optics (6 atoms, 432 k-points, 47 empty bands): 16 min on 4 vCPUs (AMD EPYC)."]}}